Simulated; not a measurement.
{"subject": "Diffusion of one Au adatom on Ir(111) under 3% of biaxial compression", "series": ["Adatoms on Ir(111) under 3% of biaxial compression, in which the adatom changes", "Au adatoms on Ir(111), under strain, in which the biaxial strain changes"], "substrate": "The cell has Ir₆₄ and one adatom, in 10.52 × 10.52 Å at 60°, and is 22.1 Å high. It was cut from the fcc crystal (a = 3.834 Å in r²SCAN+rVV10), with close-packed rows along x, and its lowest 32 atoms are held. The clean slab was relaxed in each semilocal method, also from one random shake, which found nothing lower by over 0.02 eV. No other reconstruction was tried, whatever the real face does.", "method": {"r²SCAN+rVV10": "Plane-wave PAW in the DFT code, with a cutoff of 570 eV (the middle of a smooth one), 3 × 3 k-points centred on Γ, Gaussian smearing of 0.15 eV extrapolated to zero, and a dipole correction. Sites and saddles were run without spin, unless a test of each found a lower magnetic state. Each site and saddle is converged to 0.03 eV/Å on DFT's own forces, and each saddle's DFT curvature along its path is negative or nearly zero, unless a doubt says otherwise. Forces had an SCF tolerance of 1e-6 eV an atom, which is looser than the default. Each energy had the default, and the program's search for lower electronic states.", "PBEsol": "Converged in the same way at its own lattice constant (-0.1%), with a cutoff of 420 eV. Its points began at r²SCAN+rVV10's, and it had no search of its own for other sites or paths.", "RPBE": "Converged in the same way at its own lattice constant (+1.4%), with a cutoff of 420 eV. Its points began at r²SCAN+rVV10's, and it had no search of its own for other sites or paths.", "search": "The learned potential PET-MAD-S v1.6.0 and then PET-OMAD-S v1.0.0, corrected to this case's 12 r²SCAN+rVV10 points, proposed the structures. From 6 unlike places it found 2 sites and traced 2 paths between sites, and 4 exchanges with one surface atom, of which DFT followed the lowest if it came within about 0.6 eV of the hops. Every energy here is DFT's, but which sites a saddle joins, and the stability of each point in other directions, rest on that corrected potential. An exchange that DFT didn't follow can still end far below the adatom's lowest site.", "left_out": "The energies have no zero-point or thermal part, and no spin–orbit coupling. The cell is neutral, and the surface has no defects but those named."}, "known_errors": ["No measurement on a strained, capped, alloyed or partly covered metal was compared. Against 87 measured barriers on flat faces, mostly of metals, r²SCAN+rVV10's median error is 26% (0.08 eV), more often too high than too low, which misses our mark of 20%. Between cases that share an adatom or a substrate and differ by over 0.1 eV, it has the right order in 169 of 186 pairs, with a mean error of 47% of the mean difference. The measurements have errors too, and those of different laboratories sometimes differ severalfold. On the 67 that all three have, the median errors are 25% in r²SCAN+rVV10, 26% in PBEsol and 19% in RPBE.", "Against 26 measured adsorption energies of metal atoms, nearly all on metals, r²SCAN+rVV10's median error is 26% (0.53 eV; always guessing the measured median gives 15%), and it binds too strongly in 21. That misses our mark of 10%.", "A harder search from other starts, begun on another potential, was made for 24 random cases of this sort. It changed none of 31 barriers by over 0.03 eV, and 2 more had a value in only one of the searches. Rearranged structures are only met by chance, and it met one over 0.1 eV below the usual search's lowest in 1 of those cases. In one its lowest site was 1.6 eV (20%) higher.", "In 15 random cases on flat metals, two more layers with a finer k-mesh and more vacuum changed barriers by a mean of 0.01 eV (2% of their mean size) and at most 0.03 eV, and adsorption energies by a mean of 0.04 eV (1% or less of their mean size) and at most 0.14 eV. In 1 case the larger cell gave no barrier. In one more the two cells' lowest sites were unlike structures, 2.8 eV apart.", "In 11 random cases on flat metals, a wider cell changed barriers by a mean of 0.01 eV (3% of their mean size) and at most 0.07 eV, and adsorption energies by a mean of 0.04 eV (1% of their mean size) and at most 0.11 eV. In one more the two cells' lowest sites were unlike structures, 1.1 eV apart."], "meanings": "An adsorption energy is from the clean slab and the free atom, and is negative where the atom binds. A barrier for hopping is the highest saddle on the lowest route that was found from the adatom's lowest site to a copy of it, less that site's energy. A structure counts as rearranged, and not as a site, if an atom of the slab has left its place, or if the adatom lies over 2 Å below where it would touch the slab from above (by covalent radii).", "energies_eV": {"barrier for hopping, in the easiest direction": {"r²SCAN+rVV10": 0.15, "PBEsol": 0.153, "RPBE": 0.117}, "adsorption energy": {"r²SCAN+rVV10": -3.307, "PBEsol": -3.201, "RPBE": -2.297}}, "agreement_between_methods": ["The barrier for hopping spans 0.036 eV among these 3 methods, or 26% of their mean size.", "The adsorption energy spans 1.010 eV among these 3 methods, or 34% of their mean size.", "They agree on the sign of each energy that more than one of them gives."], "rates_per_second": {"about": "At 25, 100, 250 and 400 °C, for crossing one copy of that saddle from the site that its barrier counts from, by transition-state theory with no tunnelling or recrossing. Every method takes r²SCAN+rVV10's prefactors, which treat the adatom alone, on a held slab, as a quantum harmonic oscillator. The prefactors haven't been checked against measurements, and an error of 0.1 eV in a barrier changes a rate 49-fold at 25 °C and 5.6-fold at 400 °C.", "hopping, in the easiest direction": {"prefactor": "1.2e12, 1.2e12, 1.2e12, 1.2e12 (from vibrations of 1.5, 1.5 and 3.9 THz at the site, and 1.8 and 3.8 THz across the saddle)", "note": "The barrier is under 3 kT from 250 °C in RPBE, and from 400 °C in r²SCAN+rVV10 and PBEsol. The motion is then no longer by separate hops, and the rate is only a scale.", "r²SCAN+rVV10": "3.5e9, 1.1e10, 4.3e10, 9.0e10", "PBEsol": "3.1e9, 1.0e10, 4.0e10, 8.5e10", "RPBE": "1.3e10, 3.1e10, 8.9e10, 1.6e11", "fastest_over_slowest": "4.1, 3.1, 2.2, 1.9"}}, "routes_in_r²SCAN+rVV10": {"barrier for hopping, in the easiest direction": "Routes of this height span the whole plane. On the corrected potential one of them has 2 moves, of 1.5 and 1.5 Å, and advances by (-1.3, 2.3) Å."}, "sites_and_saddles_in_r²SCAN+rVV10": {"lowest site": {"place": "an fcc hollow (above no atom of the second layer)", "nearest_neighbours_A": "3 Ir at 2.68", "height_over_the_clean_slab's_outermost_atom_A": 2.2, "most_displaced_atom_of_the_slab": "Ir, by 0.03 Å", "adatom's_Bader_charge_e": -0.05, "adatom's_Hirshfeld_moment_muB": 0.0, "change_in_the_work_function_eV": -0.55, "atoms_around_the_adatom_A": "Au 0.00 0.00 0.00; Ir 1.34 -0.77 -2.19; Ir 0.00 1.55 -2.19; Ir -1.34 -0.77 -2.19; Ir 2.64 1.52 -2.20; Ir 0.00 -3.05 -2.20; Ir -2.64 1.52 -2.20"}, "saddle of the hop": {"energy_over_the_lowest_site_eV": 0.15, "place": "a bridge", "nearest_neighbours_A": "2 Ir at 2.62, 1 Ir at 3.13", "height_over_the_clean_slab's_outermost_atom_A": 2.24, "most_displaced_atom_of_the_slab": "Ir, by 0.03 Å", "adatom's_Bader_charge_e": -0.04, "adatom's_Hirshfeld_moment_muB": 0.0, "change_in_the_work_function_eV": -0.54, "adatom's_rough_share_of_the_motion_along_the_path": 0.99, "atoms_around_the_adatom_A": "Au 0.00 0.00 0.00; Ir -0.60 -1.20 -2.24; Ir 0.74 1.12 -2.24; Ir -1.91 1.10 -2.23; Ir 2.05 -1.18 -2.23; Ir -3.23 -1.18 -2.25; Ir -0.59 3.39 -2.25; Ir 0.73 -3.47 -2.25; Ir 3.37 1.10 -2.25"}, "other site 1": {"energy_over_the_lowest_site_eV": 0.068, "place": "an hcp hollow (above an atom of the second layer)", "nearest_neighbours_A": "3 Ir at 2.69", "height_over_the_clean_slab's_outermost_atom_A": 2.22, "most_displaced_atom_of_the_slab": "Ir, by 0.02 Å", "adatom's_Bader_charge_e": -0.04, "adatom's_Hirshfeld_moment_muB": 0.0, "change_in_the_work_function_eV": -0.54, "atoms_around_the_adatom_A": "Au 0.00 0.00 0.00; Ir 0.00 -1.54 -2.20; Ir -1.33 0.77 -2.20; Ir 1.33 0.77 -2.20; Ir -2.64 -1.52 -2.22; Ir 2.64 -1.52 -2.22; Ir 0.00 3.05 -2.22"}}, "clean_surface": {"work_function_eV": {"r²SCAN+rVV10": 5.63, "PBEsol": 5.61, "RPBE": 5.35}, "top_layer's_d_band_centre_from_the_Fermi_level_eV": {"r²SCAN+rVV10": {"Ir": -2.58}}}, "free_atom": {"moment_muB": {"r²SCAN+rVV10": 1.0, "PBEsol": 1.0, "RPBE": 1.0}}, "run_times": ["r²SCAN+rVV10 relaxation of a bulk metal in the DFT code (1 atoms): 12 s on 8 vCPUs (AMD EPYC).", "r²SCAN+rVV10 relaxation of a clean slab (64 atoms): 561 s on 16 vCPUs (AMD EPYC).", "search for sites and paths on the learned potential PET-MAD-S v1.6.0 (65 atoms): 221 s on 8 vCPUs (Intel Xeon).", "r²SCAN+rVV10 single points that steer the search in the DFT code, 2 runs (65 atoms): 12 to 30 s each on one H100.", "search for sites and paths on the learned potential PET-OMAD-S v1.0.0, corrected to the DFT points so far, 3 runs (65 atoms): 78 to 184 s each on 8 vCPUs (AMD EPYC).", "r²SCAN+rVV10 points that settle a minimum, and its search for lower states, in the DFT code, 2 runs (65 atoms): 48 to 49 s each on one H100.", "r²SCAN+rVV10 points that settle a saddle, and its search for lower states, in the DFT code (65 atoms): 55 s on one H100.", "r²SCAN+rVV10 single point of a clean slab, with the search for lower states, in the DFT code (64 atoms): 1,066 s on 16 vCPUs (Intel Xeon).", "r²SCAN+rVV10 states of a free atom in the DFT code (1 atoms): 41 s on 8 vCPUs (AMD EPYC).", "r²SCAN+rVV10 single points for the adatom's vibrations in the DFT code, 2 runs (65 atoms): 25 to 26 s each on one H100.", "PBEsol relaxation of a bulk metal in the DFT code (1 atoms): 8 s on 8 vCPUs (AMD EPYC).", "PBEsol relaxation of a clean slab, 2 runs (64 atoms): 25 to 259 s each on 16 vCPUs (AMD EPYC, Intel Xeon).", "PBEsol single point of a clean slab, with the search for lower states, in the DFT code (64 atoms): 249 s on 16 vCPUs (Intel Xeon).", "PBEsol states of a free atom in the DFT code (1 atoms): 10 s on 8 vCPUs (AMD EPYC).", "PBEsol points that settle a minimum, and its search for lower states, in the DFT code, 2 runs (65 atoms): 26 s each on one H100.", "PBEsol points that settle a saddle, and its search for lower states, in the DFT code (65 atoms): 31 s on one H100.", "RPBE relaxation of a bulk metal in the DFT code (1 atoms): 9 s on 8 vCPUs (AMD EPYC).", "RPBE relaxation of a clean slab, 2 runs (64 atoms): 38 to 451 s each on 16 vCPUs (Intel Xeon).", "RPBE single point of a clean slab, with the search for lower states, in the DFT code (64 atoms): 300 s on 16 vCPUs (AMD EPYC).", "RPBE states of a free atom in the DFT code (1 atoms): 9 s on 8 vCPUs (AMD EPYC).", "RPBE points that settle a minimum, and its search for lower states, in the DFT code, 2 runs (65 atoms): 28 to 29 s each on one H100.", "RPBE points that settle a saddle, and its search for lower states, in the DFT code (65 atoms): 34 s on one H100."]}